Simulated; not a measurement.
{"formula": "Y4PdGe3", "space_group": "Pmm2", "property": "plasma frequency and Fermi velocity", "method": {"name": "r²SCAN", "program": "The DFT code and BoltzTraP2 26.3.1", "known_error": "In our tests on 28 metals, its plasma frequencies missed the measured ones by 13% in the median and were mostly too high, most of all in the magnets Fe and FeSn, at 1.7 and 2.6 times the measured."}, "notes": ["BoltzTraP2 interpolated the bands from 480 irreducible k-points. The sums over the Fermi surface are at 300 K, without spin–orbit coupling. The plasma frequency is Drude's, unscreened. All electrons are taken to have one mean free path λ, which isn't calculated. Correlations that make electrons heavier are left out."], "structure": {"cell": {"a": 4.062, "b": 4.169, "c": 10.841}, "sites": [["Y", "1a", 0, 0, 0], ["Y", "1b", 0, 0.5, 0.4973], ["Y", "1c", 0.5, 0, 0.7211], ["Y", "1d", 0.5, 0.5, 0.225], ["Pd", "1a", 0, 0, 0.2778], ["Ge", "1b", 0, 0.5, 0.7752], ["Ge", "1c", 0.5, 0, 0.4454], ["Ge", "1d", 0.5, 0.5, 0.9414]], "relaxed_in": "r²SCAN", "starting_structure": "a calculated one from the Alexandria database"}, "values": {"plasma_frequency_eV": 2.75, "rms_fermi_velocity_1e5_m_per_s": 3.11, "resistivity_times_mean_free_path_1e-16_ohm_m2": 23.9, "lowest_plasma_frequency_eV": 1.62, "highest_plasma_frequency_eV": 3.67, "resistivity_times_mean_free_path_along_best_axis_1e-16_ohm_m2": 16.1, "resistivity_times_mean_free_path_along_worst_axis_1e-16_ohm_m2": 51.9}, "ground_state": {"method": "r²SCAN", "program": "dft", "energy_above_hull_meV_per_atom": 70, "magnetic_order": "none"}, "notes_on_the_results": {"notes": ["The plasma frequency is 3.67 eV along a, 2.59 along b and 1.62 along c, with a root mean square of 2.75. On their own k-mesh, these sums have 0.69 states per eV and atom at the Fermi level.", "The resistivity times λ is 16.1 × 10⁻¹⁶ Ω m² along a, 22.7 along b and 51.9 along c, with a harmonic mean of 23.9."]}, "run_times": {"this_property": ["r²SCAN single point with band energies (8 atoms, 240 k-points, bands at 82 k-points): 25 s on 4 vCPUs (AMD EPYC).", "r²SCAN single point with band energies, 4 runs (8 atoms, 240 k-points): from 13 s (bands at 210 k-points) to 20 s (bands at 480 k-points) on 16 vCPUs (AMD EPYC), summing to 66 s.", "BoltzTraP2, band interpolation and Boltzmann transport, 3 runs (8 atoms): from 3 s (6 bands, 82 irreducible k-points) to 5 s (7 bands, 480 irreducible k-points) on 4 vCPUs (AMD EPYC), summing to 11 s.", "Together these used 20 vCPU-minutes."]}}